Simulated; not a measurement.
{"formula": "SrTiF5", "space_group": "C2/c", "property": "effective masses", "method": {"name": "r²SCAN+U without spin–orbit coupling or phonons, as the bare bands' conductivity masses, averaged over each edge's carriers at 300 K", "program": "The DFT code and BoltzTraP2 26.3.1"}, "notes": ["A carrier's mass is the harmonic mean over directions.", "The distance to the next band is the least at one k-point, among the states within 0.1 eV of the edge.", "The moments are held in their order, which a real crystal may have lost at 300 K. Another order, even of nearly the same energy, can halve or double a heavy mass.", "Values are capped at 50 mₑ. A heavier mass is only rough, and the interpolation's noise can make it far too light.", "These masses can depend strongly on the U, and with the same U two codes differed by a quarter in one of our tests. Real carriers in such a crystal may hop as small polarons, which are left out.", "Coordinates of k are in the reciprocal axes of the conventional cell.", "The remaining notes are on the crystal's structure and ground state.", "In our tests on five chlorides and bromides, the gap in r²SCAN with a U was up to 1.5 eV too narrow. We have tested no fluoride, whose gap may be several eV too narrow.", "r²SCAN+U can choose the wrong magnetic order, or give one to a crystal that really has none.", "A U can give moments to a compound with one d electron that really has none, as it does the metal SrVO₃, and VO₂, whose ions really pair."], "caution": "Some of these results are doubtful; see the notes after them.", "structure": {"cell": {"a": 6.808, "b": 7.237, "c": 7.594, "beta": 96.72}, "sites": [["Sr", "4e", 0, 0.485, 0.25], ["Ti", "4a", 0, 0, 0], ["F", "4e", 0, 0.1229, 0.25], ["F", "8f", 0.1125, 0.2128, 0.6177], ["F", "8f", 0.2172, 0.4321, 0.0176]], "relaxed_in": "r²SCAN+U (U = 1.4 eV on Ti)", "starting_structure": "a calculated one from the Alexandria database"}, "values": {"electron_mass_mₑ": 41, "electron_masses_by_direction_mₑ": {"at 7° from c": 27, "along b": "over 50", "at 7° from the normal to the bc plane": "over 50"}, "electron_density_of_states_mass_mₑ": 20, "effective_density_of_conduction_states_at_300_K_per_cm3": 2.3e+21, "conduction_bottom_at": "zone-boundary point k = (0, 1, 0)", "distance_to_the_next_conduction_band_of_its_spin_eV": 0.09, "hole_mass_mₑ": "over 50", "hole_masses_by_direction_mₑ": {"at 7° from c": "over 50", "at 7° from the normal to the bc plane": "over 50", "along b": "over 50"}, "hole_density_of_states_mass_mₑ": 28, "effective_density_of_valence_states_at_300_K_per_cm3": 3.7e+21, "valence_top_at": "zone-boundary point k = (0.5, 0.5, −0.5)", "distance_to_the_next_valence_band_of_its_spin_eV": "over 3"}, "ground_state": {"method": "r²SCAN+U", "program": "dft", "energy_above_hull_meV_per_atom": 31, "magnetic_order": "antiferromagnetic", "kind_of_order_is_decided_in_this_method": false}, "notes_on_the_results": {"notes": ["Electrons, whose edge lies at the zone-boundary point k = (0, 1, 0): 27.0 mₑ at 7° from c, 53 along b and 58 at 7° from the normal to the bc plane, with a harmonic mean of 41.0. Their density-of-states mass, with all bands and valleys, is 20.4 mₑ. At the edge's own wavevector, the next band of its spin lies 0.15 eV higher. Among the states within 0.1 eV of the edge, that vertical distance falls to about 0.09 eV.", "Holes, whose edge lies at the zone-boundary point k = (0.5, 0.5, −0.5): 54 mₑ at 7° from c, 110 at 7° from the normal to the bc plane and 170 along b, with a harmonic mean of 89. Their density-of-states mass, with all bands and valleys, is 27.9 mₑ. At the edge's own wavevector, the next band of its spin lies 3.99 eV lower. Among the states within 0.1 eV of the edge, that vertical distance falls to about 3.82 eV.", "The remaining notes are on the crystal's structure and ground state.", "Another structure of this formula, one from the Materials Project in space group P2_1/c, lies 26 meV per atom below the crystal.", "The magnetic order is undecided, since the lowest states are too close to rank with confidence.", "The gap depends on the order: in r²SCAN+U and on the same k-points, another state, with a net moment of 1.0 μB per formula unit, has a gap that is 0.13 eV narrower."], "on_the_method": {"known_error": "We have no test on magnets or on bands as narrow as its electrons' and holes', whose masses depend strongly on the functional and the U, and whose real carriers often hop as small polarons."}}, "run_times": {"this_property": ["r²SCAN+U single point with band energies, 4 runs (14 atoms, 216 k-points, spin-polarised): from 18 s (bands at 40 k-points) to 43 s (bands at 320 k-points) on 16 vCPUs, summing to 2.4 min.", "BoltzTraP2, band interpolation and Boltzmann transport (14 atoms, 6 bands, 148 irreducible k-points): 7 s on 4 vCPUs (AMD EPYC).", "Together these used 39 vCPU-minutes."]}}